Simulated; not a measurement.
{"formula": "BaRhIn3Sn", "space_group": "Pmma", "property": "band gap", "method": {"name": "HSE06, without phonons or spin–orbit coupling", "program": "dft", "known_error": "In our tests HSE06 closed several narrow gaps, of up to 0.3 eV, and an optical one of 0.75 eV. A zero can also be false where the real crystal has a lower symmetry."}, "values": {"band_gap_eV": 0.0, "band_gap_with_spin_orbit_eV": null}, "structure": {"cell": {"a": 8.753, "b": 4.44, "c": 8.043}, "sites": [["Ba", "2e", 0.25, 0, 0.3963], ["Rh", "2e", 0.25, 0, 0.8301], ["In", "2a", 0, 0, 0], ["In", "4j", 0.0725, 0.5, 0.708], ["Sn", "2f", 0.25, 0.5, 0.0574]], "relaxed_in": "r²SCAN", "starting_structure": "a calculated one, made by putting other elements into a structure from the Materials Project or the Crystallography Open Database and relaxing it with the learned potential PET-OMat"}, "ground_state": {"method": "r²SCAN", "program": "dft", "energy_above_hull_meV_per_atom": 56, "band_gap_eV": 0.0, "band_gap_with_spin_orbit_eV": 0.0, "magnetic_order": "none"}, "notes_on_the_results": {"notes": ["HSE06 with spin–orbit coupling wasn't run, since so plain a metal would have no gap with it either."]}, "run_times": {"this_property": ["HSE06 single point with band energies (12 atoms, 54 k-points, bands at 8 k-points): 31 s on 16 vCPUs (AMD EPYC)."]}}